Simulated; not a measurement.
{"formula": "NdPdGa", "space_group": "Pnma", "property": "orbital make-up of the electronic states", "method": {"name": "r²SCAN, with Löwdin's projections of the states", "program": "our DFT code", "known_error": "In our tests on 61 crystals, our DFT code and VASP agreed within 0.05 eV on a centre and 1 point on a share nine times in ten, but another choice of orbitals often changes a share by 10 to 60% of itself, and typically moves a centre by 0.1 eV, or by 0.3 for an early metal's d and 0.7 for a metal's p."}, "notes": ["Our DFT code projects the states on free atoms' orbitals, made orthogonal by Löwdin's method, and our own script averages over energy, so counts and shares are approximate.", "A shell's centre is the mean energy of the middle 80% of its filled states, over all its element's atoms, and its marks are the means around their 10% and 90% points. Its count includes its share of the bonds, so a formally empty shell has one too.", "Energies are from the Fermi level, and states are counted down to −12 eV, or −17 for Nd 5d, Ga 4s and Ga 4p. A shell may have gaps between its marks, so its centre is a mean and needn't be a level. Weight in a distant band can pull a mark far out, and the centre too.", "Densities of states are of both spins, and are converged to about 5%, except beside narrow peaks and in dips. Those at the Fermi level are averaged over about 0.1 eV, so beside a steep edge they take in its tail.", "The rest of the states lies in shells that aren't named, such as most elements' outer s, or in no orbital, as between the atoms. Most metals' empty p shells aren't projected on, so their neighbours' counts and shares take in part of that weight.", "The d shell of Nd is wide enough to take in part of the neighbours' states, so its weight in the filled states and at the Fermi level can be too high.", "The remaining notes are on the crystal's structure and ground state.", "Nd is calculated as trivalent, with its 4f electrons held in the core, so their moment and levels are left out. Its PAW file is pslibrary's, regenerated with an added f projector that was set by agreement with VASP."], "caution": "The crystal's structure or ground state is in some doubt; see the notes after the results.", "values": {"filled_shells": {"Nd 5d": {"electrons_per_atom": 2.1, "centre_eV": -2.39, "lower_mark_eV": -6.0, "upper_mark_eV": -0.4}, "Pd 4d": {"electrons_per_atom": 9.2, "centre_eV": -3.47, "lower_mark_eV": -4.3, "upper_mark_eV": -2.4}, "Ga 4s": {"electrons_per_atom": 1.2, "centre_eV": -6.5, "lower_mark_eV": -7.7, "upper_mark_eV": -2.1}, "Ga 4p": {"electrons_per_atom": 2.2, "centre_eV": -2.32, "lower_mark_eV": -4.5, "upper_mark_eV": -0.4}}, "states_at_the_fermi_level_per_eV_per_atom": 0.57, "mean_states_per_eV_per_atom_in_ranges_from_the_fermi_level": {"−1.5 to 0 eV": 0.52, "−0.3 to 0 eV": 0.47, "0 to 0.3 eV": 0.64, "0 to 1.5 eV": 0.65}, "shares_at_the_fermi_level_percent": {"Nd 5d": 41, "Ga 4p": 37, "Pd 4d": 10, "Ga 4s": 2, "the rest": 9}, "states_at_the_fermi_level_per_eV_per_atom_of_its_element": {"Nd 5d": 0.71, "Pd 4d": 0.17, "Ga 4s": 0.043, "Ga 4p": 0.64}}, "structure": {"cell": {"a": 7.188, "b": 4.557, "c": 7.642}, "sites": [["Nd", "4c", 0.0222, 0.25, 0.1973], ["Pd", "4c", 0.2921, 0.25, 0.9067], ["Ga", "4c", 0.1742, 0.25, 0.579]], "relaxed_in": "r²SCAN", "starting_structure": "a calculated one from the Materials Project"}, "ground_state": {"method": "r²SCAN", "program": "our DFT code", "energy_above_hull_meV_per_atom": 0, "magnetic_order_without_4f_moments": "none"}, "notes_on_the_results": {"notes": ["Within 1.5 eV of the Fermi level the density of states, per eV and atom and averaged over about 0.1 eV, is highest (0.85) at +1.10 eV. Within 1.5 eV of the Fermi level it is lowest (0.29) at −1.40 eV.", "The remaining notes are on the crystal's structure and ground state.", "Learned potentials relaxed some other structures of this formula and put them higher, and DFT didn't calculate them, so one may still be lower."]}, "run_times": {"this_property": ["Our DFT code, r²SCAN single point with density of states (12 atoms, 200 k-points, 1,215-point k-mesh for the density of states): 40 s on 16 vCPUs (AMD EPYC)."]}}